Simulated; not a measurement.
{"formula": "Re2C", "space_group": "P6_3/mmc", "property": "the elastic constants, and the bulk, shear and Young's moduli", "method": {"name": "small strains, starting from the crystal as relaxed in optB86b-vdW", "program": "VASP 6.6.1", "run_in": "optB86b-vdW", "as_run": ["VASP strained the relaxed crystal, in optB86b-vdW."], "in_general": "The cell is strained slightly along each independent direction, its atoms are relaxed, and the elastic constants are read from the stresses, in the ground state's own method and magnetic order. The moduli are Hill's means for a dense polycrystal at 0 K. They say how a perfect crystal gives at first, and nothing of when it yields or breaks. Our DFT code, VASP or ABINIT gives the forces and stresses, and our own scripts fit the constants to them. Outside our DFT code they also relax the atoms, and they correct VASP's stress for its cutoff."}, "notes": ["VASP strained the relaxed crystal, in optB86b-vdW."], "structure": {"cell": {"a": 2.851, "c": 9.869}, "sites": [["Re", "4f", "1/3", "2/3", 0.6082], ["C", "2c", "1/3", "2/3", 0.25]], "relaxed_in": "optB86b-vdW", "starting_structure": "a calculated one from the Materials Project"}, "values": {"bulk_modulus_in_GPa": 413, "shear_modulus_in_GPa": 271, "Young's_modulus_in_GPa": 667}, "notes_on_the_results": {"notes": ["Elastic constants in GPa (atoms relaxed under strains of about 2%, x along a and y in the plane of a and b): C₁₁ = 738, C₁₂ = 231, C₁₃ = 211, C₃₃ = 958, C₄₄ = 258.", "A polycrystal, by Hill's mean: bulk modulus 413 GPa, shear modulus 271 GPa, Young's modulus 667 GPa, Poisson's ratio 0.23."]}, "run_times": {"this_calculation": ["The learned potential PET-OMat, finite-difference Hessian to precondition DFT's relaxation, 4 runs (6 atoms): 14 s each on 4 vCPUs (AMD EPYC), summing to 56 s.", "VASP, optB86b-vdW relaxation in a fixed cell for the elastic constants, 4 runs (6 atoms, 4,032 k-points, 3 steps): 4.5 to 23 min each on 16 vCPUs (AMD EPYC), summing to 47 min.", "Together these used 13 vCPU-hours."]}}